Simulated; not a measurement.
{"formula": "Hg7InS6Cl5", "space_group": "P-1", "property": "an insulator's optical gap, which is its quasiparticle gap less the exciton's binding", "method": {"name": "G₀W₀ with the Wannier–Mott model, starting from the crystal as relaxed in r²SCAN+rVV10", "program": "dft", "as_run": ["Optical gap by G₀W₀, with the Wannier–Mott model in place of the Bethe–Salpeter equation, in the DFT code, from r²SCAN's states on its structure from r²SCAN+rVV10. Spin–orbit coupling, phonons and the ions' screening are left out."], "by_quantity": ["optical gap: G₀W₀ and the Wannier–Mott model, for the lowest exciton, which may be dark or indirect; with the binding by the Wannier–Mott model"], "in_general": "The lowest singlet exciton's binding energy is taken off G₀W₀'s gap from r²SCAN, which copper can make 1 eV too low. Spin–orbit coupling, phonons and the ions' screening are left out. The result missed 45 measured optical gaps above 3 eV by 0.4 eV on average, against HSE06's 0.8. It was 0.3 eV too high in d⁰ and f⁰ oxides under 5 eV, probably partly because our basis is incomplete, and averaged 0.3 too low above 5 eV. The DFT code calculates the quasiparticle levels and solves the equation. Our own scripts extrapolate both in k-points and basis, subtract the binding from the gap, and use the Wannier–Mott formula for an exciton that is too wide.", "caveats": ["No parameter was fitted to measurement, but r²SCAN is G₀W₀'s usual start here because it came nearest to measured gaps in tests, which may have included this crystal."]}, "notes": ["Optical gap by G₀W₀, with the Wannier–Mott model in place of the Bethe–Salpeter equation, in the DFT code, from r²SCAN's states on its structure from r²SCAN+rVV10. Spin–orbit coupling, phonons and the ions' screening are left out."], "caution": "Some of these results are doubtful; see the notes after them.", "structure": {"cell": {"a": 7.41, "b": 10.382, "c": 13.747, "alpha": 108.74, "beta": 104.99, "gamma": 93.9}, "sites": [["Hg", "1a", 0, 0, 0], ["Hg", "1h", 0.5, 0.5, 0.5], ["Hg", "2i", 0.0277, 0.3893, 0.663], ["Hg", "2i", 0.2147, 0.368, 0.9444], ["Hg", "2i", 0.2887, 0.1239, 0.5617], ["Hg", "2i", 0.3125, 0.7139, 0.9404], ["Hg", "2i", 0.3703, 0.9571, 0.23], ["Hg", "2i", 0.3762, 0.4589, 0.2306], ["In", "2i", 0.1185, 0.8624, 0.6763], ["S", "2i", 0.0432, 0.4995, 0.8512], ["S", "2i", 0.1292, 0.2899, 0.5064], ["S", "2i", 0.1307, 0.8324, 0.0657], ["S", "2i", 0.3609, 0.6249, 0.3924], ["S", "2i", 0.3672, 0.2696, 0.0732], ["S", "2i", 0.396, 0.9311, 0.6015], ["Cl", "2i", 0.0261, 0.9215, 0.3282], ["Cl", "2i", 0.1372, 0.2059, 0.2489], ["Cl", "2i", 0.2611, 0.6454, 0.6687], ["Cl", "2i", 0.3226, 0.9748, 0.8674], ["Cl", "2i", 0.4829, 0.3191, 0.8301]], "relaxed_in": "r²SCAN+rVV10", "starting_structure": "a measured one from the Crystallography Open Database"}, "values": {"optical_gap_by_G₀W₀_and_the_Wannier–Mott_model_in_eV": "2.65 (with the binding by the Wannier–Mott model)", "energy_of_the_lowest_direct_exciton_by_G₀W₀_and_the_Wannier–Mott_model_in_eV": 2.67, "excess_of_the_least_direct_gap_over_the_band_gap_by_G₀W₀_before_the_exciton_in_eV": 0.02, "binding_energy_of_the_exciton_that_the_optical_gap_counts_in_eV": "0.15 (by the Wannier–Mott model)", "band_gap_by_G₀W₀_before_the_exciton_in_eV": 2.8, "is_found_to_have_a_dark_or_weak_lowest_exciton_with_no_bright_line_within_0.4_eV_(counted_as_no_if_its_brightness_isn't_calculated)": false}, "notes_on_the_results": {"notes": ["Band gap by G₀W₀: 2.80 eV, indirect, from the zone-boundary point k = (0, 0.5, −0.5) to Γ. The least direct gap is 2.82 eV, at Γ. Other k-points, in another valley or along a flat band, lie so near an edge in energy that whether the gap is direct is too close to tell. Taken at face value, the valence band is 0.02 eV lower at the zone-boundary point k = (0, 0.5, 0) than at the zone-boundary point k = (0, 0.5, −0.5). Here k is in the reciprocal axes of the conventional cell.", "The exciton is too wide for the equation's k-meshes, so its binding there isn't settled. The Wannier–Mott model stands in, with r²SCAN's masses and an electronic permittivity of 5.37 by perturbation theory. It gives a binding energy of 0.15 eV. The exciton's brightness isn't calculated.", "Optical gap: 2.65 eV, with a numerical error of about 0.09 eV. The binding energy is taken off the band gap, which lies a little under the least direct one."], "on_the_method": {"caveats": ["The exciton is too wide for the equation's k-meshes, so its binding there isn't settled. The Wannier–Mott model stands in, with r²SCAN's masses and an electronic permittivity of 5.37 by perturbation theory. It gives a binding energy of 0.15 eV."], "uncertainty_of_the_calculation": {"optical gap": "0.09 eV"}}}, "run_times": {"this_calculation": ["G₀W₀@r²SCAN quasiparticle energies with their ground state, 3 runs (38 atoms, 2 k-points): from 74 s (2,390 bands, 100 eV screening cutoff) to 1.9 min (2,563 bands, 105 eV screening cutoff) on 16 vCPUs, summing to 4.5 min.", "G₀W₀@r²SCAN quasiparticle energies with their ground state, 3 runs (38 atoms): from 54 s (8 k-points, 2,390 bands, 100 eV screening cutoff) to 12 min (2 k-points, 9,315 bands, 260 eV screening cutoff) on 60 vCPUs (AMD EPYC), summing to 14 min.", "r²SCAN+rVV10 single point with band energies (38 atoms, 12 k-points, bands at 2 k-points): 24 s on 16 vCPUs (Intel Xeon).", "r²SCAN single point, 2 runs (38 atoms): 30 s (12 k-points) and 31 s (54 k-points) on 16 vCPUs.", "r²SCAN single point with band energies, 4 runs (38 atoms): from 29 s (54 k-points, bands at 10 k-points) to 2.1 min (54 k-points, bands at 53 k-points) on 16 vCPUs, summing to 4.3 min.", "r²SCAN DFPT permittivity and Born charges with their ground state (38 atoms, 36 k-points, 96-point k-mesh for the field's response in a reduced basis): 15 min on 32 vCPUs (AMD EPYC).", "BSE@r²SCAN singlet and triplet excitons with their ground state and RPA screening, 2 runs (38 atoms, 12 k-points, 22 valence and 5 conduction bands, 766 empty bands in the screening, 50 eV screening cutoff): 7.6 to 19 min each on 16 vCPUs.", "BSE@r²SCAN singlet and triplet excitons with their ground state and RPA screening, 2 runs (38 atoms, 22 valence and 5 conduction bands, 766 empty bands in the screening, 50 eV screening cutoff): 23 min (24 k-points) and 74 min (45 k-points) on 60 vCPUs (AMD EPYC).", "r²SCAN+SOC single point with band energies (38 atoms, 12 k-points, with a search for the band edges over many further k-points): 3.4 min on 16 vCPUs (Intel Xeon).", "Together these used 129 vCPU-hours."]}}